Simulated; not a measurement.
{"formula": "LiMoRuGa", "space_group": "F-43m", "property": "lattice thermal conductivity", "of": {"temperature_K": 300}, "method": {"name": "the phonons' Boltzmann equation with three-phonon, four-phonon and isotope scattering but none by electrons, and wave-like tunnelling between branches, on forces from r²SCAN", "program": "The DFT code, phono3py 4.13 and FourPhonon 1.3, with our own scripts for the force constants", "known_error": "In our test on six metals, against the lattice's part in published calculations that have the electrons' scattering, three came within 15% and three were about 2 to 4 times too high, and four carbides and nitrides that we checked for their high values were 4 to 9 times too high."}, "notes": ["The conductivity is a mean over directions, for the perfect lattice as it is at 0 K, whether or not that survives to this temperature.", "The force constants were fitted to the forces in 84 randomly displaced supercells, without the long-range forces of Born charges, which need a gap.", "In r²SCAN the crystal has no gap, or one of under 0.1 eV. Heat that electrons carry, which is most of a good metal's, is left out, and so is their scattering of phonons. In our test, InAs, InSb and black phosphorus, whose calculated gaps are under 0.1 eV, came within 13% of their measured conductivities. Cu, TiC and θ-TaN came within 15% of the lattice's part in published calculations that have that scattering, but W was 4 times as high. Al was about 2 to 3.5 times as high as published even without it. TiN, HfN, TaC and NbC, which were checked for their high values, were 4 to 9 times as high as published lattice parts.", "The strongest bonds set the cubic forces' share, which says little of a loosely held atom.", "The carriers' medians are weighted by the heat that each mode carries, and that of the free path needn't be the product of the other two. These medians follow whichever modes still carry the heat, so more scattering can raise them.", "Branches are counted from the lowest at each wavevector.", "The phonons' mesh has 3,375 wavevectors, and a listed mode's share of the heat is that of all its equivalent wavevectors together. The modes nearest Γ also stand for the longer waves that the mesh misses, so their shares, and those of the lowest frequencies, depend on the mesh.", "Tunnelling between branches is in the conductivity, and is left out of the shares of the heat and of the medians.", "The grains' walls are taken to scatter every phonon.", "The crystal is taken as perfectly ordered, and any mixing of its elements on one kind of site, as in a solid solution, would usually lower the conductivity, and greatly if their masses differ widely.", "The heat capacity and the diffusivity too are the vibrations' alone.", "The supercells' electrons are smeared by 0.2 eV, which weakens any anomaly that comes from the Fermi surface.", "Wavevectors q are in the reciprocal axes of the conventional cell."], "structure": {"cell": {"a": 6.005}, "sites": [["Li", "4a", 0, 0, 0], ["Mo", "4c", 0.25, 0.25, 0.25], ["Ru", "4b", 0.5, 0.5, 0.5], ["Ga", "4d", 0.75, 0.75, 0.75]], "relaxed_in": "r²SCAN", "starting_structure": "a calculated one from the Open Quantum Materials Database"}, "values": {"conductivity_W_per_m_K": 24, "isotopically_pure_conductivity_W_per_m_K": 27, "conductivity_in_100_nm_grains_W_per_m_K": 15, "frequency_below_which_heat_is_carried_in_100_nm_grains_cm-1": {"50%": 112, "90%": 199}, "percent_of_heat_by_the_lowest_three_branches_in_100_nm_grains": 81, "lattice_thermal_diffusivity_mm2_per_s": 8.9, "isochoric_heat_capacity_MJ_per_m3_K": 2.68, "heat_carriers": {"median_free_path_nm": 57, "median_speed_km_per_s": 2.9, "median_lifetime_ps": 18, "percent_of_heat_capacity_that_carries_half_the_heat": 3.8}, "frequency_below_which_heat_is_carried_cm-1": {"50%": 105, "90%": 185}, "percent_of_heat_by_frequency_cm-1": {"0 to 25": 3, "25 to 50": 11, "50 to 75": 12, "75 to 100": 21, "100 to 125": 21, "125 to 150": 14, "150 to 175": 5, "175 to 200": 5, "200 to 225": 3, "over 225": 4}, "percent_of_heat_by_branch": {"1": 30, "2": 26, "3": 30, "4": 2, "5": 2, "6": 5, "7 to 12": 5}, "modes_that_carry_the_most_heat": [{"branch": 3, "at": "q = (1/5, 1/15, 1/15)", "equivalent_wavevectors": 24, "frequency_cm-1": 72, "speed_km_per_s": 5.7, "lifetime_ps": 25, "percent_of_heat": 2.5}, {"branch": 3, "at": "q = (1/15, 1/15, 1/15)", "equivalent_wavevectors": 8, "frequency_cm-1": 41, "speed_km_per_s": 6.3, "lifetime_ps": 37, "percent_of_heat": 2.0}, {"branch": 3, "at": "q = (1/3, 1/5, 1/15)", "equivalent_wavevectors": 48, "frequency_cm-1": 123, "speed_km_per_s": 4.7, "lifetime_ps": 16, "percent_of_heat": 1.8}, {"branch": 1, "at": "q = (1/15, 1/15, 1/15)", "equivalent_wavevectors": 8, "frequency_cm-1": 19, "speed_km_per_s": 3.0, "lifetime_ps": 130, "percent_of_heat": 1.6}, {"branch": 2, "at": "q = (1/15, 1/15, 1/15)", "equivalent_wavevectors": 8, "frequency_cm-1": 19, "speed_km_per_s": 3.0, "lifetime_ps": 130, "percent_of_heat": 1.6}, {"branch": 3, "at": "q = (1/5, 1/5, 1/15)", "equivalent_wavevectors": 24, "frequency_cm-1": 97, "speed_km_per_s": 5.4, "lifetime_ps": 20, "percent_of_heat": 1.6}, {"branch": 3, "at": "q = (4/15, 2/15, 0)", "equivalent_wavevectors": 24, "frequency_cm-1": 95, "speed_km_per_s": 5.3, "lifetime_ps": 21, "percent_of_heat": 1.6}, {"branch": 3, "at": "q = (2/5, 4/15, 2/15)", "equivalent_wavevectors": 48, "frequency_cm-1": 148, "speed_km_per_s": 3.5, "lifetime_ps": 22, "percent_of_heat": 1.4}], "heat_capacity_weighted_anharmonic_linewidth_percent_of_frequency": 0.38, "cubic_forces_at_classical_thermal_displacements_percent_of_harmonic": 12, "four_phonon_percent_of_heat_carrying_phonons_scattering": 8, "tunnelling_percent_of_conductivity": 1}, "ground_state": {"method": "r²SCAN", "program": "dft", "energy_above_hull_meV_per_atom": 0, "magnetic_order": "none"}, "notes_on_the_results": {"notes": ["The conductivity would be 10% higher without four-phonon scattering, and 3% lower in the relaxation-time approximation.", "Our own correction for the longest sound waves, which phono3py's mesh samples poorly, gives 5% of the conductivity.", "By the fitted force constants, the lowest optical mode at Γ is 187 cm⁻¹, with 50% of its kinetic energy on Ga and 49% on Mo; and the lowest mode of the waves that double the cell, at L, is 122 cm⁻¹, moving the atoms mostly across the wavevector, with 52% of its kinetic energy on Ru, 37% on Ga and 11% on Mo. A mode can be low because its atoms are heavy, so these shares needn't show which atom is held most loosely.", "A separate calculation of its harmonic spectrum, by frozen waves, found no imaginary mode at its own wavevectors."]}, "run_times": {"this_property": ["Drawing of randomly displaced supercells: 1 s on 4 vCPUs (AMD EPYC).", "r²SCAN single point, 80 runs: from 8 s (20 atoms, 72 k-points) to 54 s (32 atoms, 96 k-points) on 16 vCPUs, summing to 27 min.", "r²SCAN single point, 8 runs (16 atoms): from 27 s to 33 s (both of those: 72 k-points) on 4 vCPUs (Intel Xeon), summing to 3.9 min.", "phono3py and FourPhonon, phonon Boltzmann transport with three-phonon scattering and randomly sampled four-phonon processes, after a fit of force constants to given forces (4 atoms, 3,375 three-phonon q-points): 2.0 min on 16 vCPUs (AMD EPYC).", "Together these used 8.0 vCPU-hours."]}}